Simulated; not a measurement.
{"formula": "Zr2Ti3Rh", "space_group": "R-3m", "property": "electric field gradients and quadrupole couplings", "method": {"name": "r²SCAN", "program": "dft", "known_error": "In our tests on 74 crystals, 83 quadrupole couplings of various elements lay typically 10% from the measured ones, and within 25% four times in five, though small ones can be far off."}, "notes": ["The gradients are for atoms at rest. Vzz is the tensor's principal value of largest size. A coupling is the size of eQVzz/h, for the isotope's tabulated quadrupole moment Q (Stone, IAEA, INDC(NDS)-0833, 2021)."], "caution": "Some of these results are doubtful; see the notes after them.", "structure": {"cell": {"a": 5.623, "c": 12.04}, "sites": [["Zr", "6c", 0, 0, 0.3759], ["Ti", "9d", 0.5, 0, 0.5], ["Rh", "3a", 0, 0, 0]], "relaxed_in": "r²SCAN", "starting_structure": "a guess, made by putting other elements into another crystal's structure, and relaxing or resizing it with learned potentials"}, "values": {"sites": {"Zr": {"Vzz_1e21_V_per_m2": 6.58, "asymmetry": 0.0, "isotope": "91Zr", "quadrupole_coupling_size_MHz": 28.0, "highest_NQR_line_MHz": 8.4}, "Ti": {"Vzz_1e21_V_per_m2": -1.77, "asymmetry": 0.84, "Vzz_axis": "at 28° to its shortest bond (to Rh)", "isotope": "49Ti", "quadrupole_coupling_size_MHz": 10.6, "highest_NQR_line_MHz": 2.09}, "Rh": {"Vzz_1e21_V_per_m2": 12.7, "asymmetry": 0.0}}}, "ground_state": {"method": "r²SCAN", "program": "dft", "energy_above_hull_meV_per_atom": 0, "magnetic_order": "none"}, "notes_on_the_results": {"notes": ["At Zr and Rh, a coarser mesh of k-points may change the gradient by up to a quarter, or by 0.04 × 10²¹ V/m² where it is small.", "Where the asymmetry is near 1, Vzz's sign and axis say little."]}, "run_times": {"this_property": ["r²SCAN single point with electric field gradients (6 atoms, 16×16×16 k-mesh): 14 s on 16 vCPUs (AMD EPYC).", "r²SCAN single point with electric field gradients (6 atoms, 13×13×13 k-mesh): 25 s on 4 vCPUs (AMD EPYC).", "Together these used 5.4 vCPU-minutes."]}}